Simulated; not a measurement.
{"molecule": "TaF2", "what": "How tantalum difluoride ionises, takes up an electron and breaks into ions, in the gas", "formula": "F2Ta", "about": "Each species is calculated as one molecule in vacuum, in its lowest form found. Molecules are chosen to fill series, and some have never been made.", "series": ["The ions of MF2, in the gas", "The ions of TaFX, in the gas", "The ions of TaX2, in the gas", "The ions of TaHₙF2, in the gas", "The ions of TaH₂₋ₙFₙ, in the gas", "The ions of TaFₙ, in the gas", "The ions of TaF2Clₙ, in the gas", "The ions of TaF₂₋ₙClₙ, in the gas", "The ions of TaF₂₋ₙ(NH2)ₙ, in the gas", "The ions of TaF₂₋ₙ(OH)ₙ, in the gas", "Ions by the loss of F from MF2, in the gas", "Ions by the loss of F from TaFX, in the gas", "Ions by the loss of X from TaFX, in the gas", "Ions by the loss of X from TaX2, in the gas", "Ions by the loss of F from TaHₙF2, in the gas", "Ions by the loss of F from TaFₙ, in the gas", "Ions by the loss of F from TaF2Clₙ, in the gas"], "method": {"program": "PySCF 2.15.1, with density fitting. Our own code converges most of its orbitals, by direct minimisation, moves the atoms, and does some of its sums in a faster order.", "structures": "Relaxed in ωB97X-D3(BJ) and def2-TZVP (def2-SVP on C and H past 12 atoms), with core potentials beyond Kr, and with diffuse s and p functions for an anion. Differences of its forces gave the harmonic vibrations. Hirshfeld's charges and spins rest on spherical, spin-restricted Hartree–Fock atoms in their ground configurations, with fractional fillings.", "search": "A neutral's shapes, conformers and spins were searched with the learned potential OrbMol-v2, and then with DFT. Each ion was relaxed in its likely spins, first in def2-SVP, from the neutral's structure, from forms that the potential proposed and, with up to 8 atoms, from stretched and bent ones. It's the lowest form that any start reached, even if its bonds changed. Other isomers weren't searched for, and may lie lower.", "energies": "Differences of single points on those structures, with all electrons and scalar relativity (X2C), in x2c-TZVPPall with diffuse s, p and d functions (on H, x2c-TZVPall with a diffuse s). Each electronic state is the lowest found in ωB97X-D3(BJ), and the other methods start from it. Open shells are unrestricted, and so is a singlet where that was found to lower it. The main method is ωB97M-V, whose VV10 term is added after convergence, and B2GP-PLYP is a double hybrid. Each species has the spin that is lowest in ωB97M-V, unless all three other functionals put another lower. PBE0, and r²SCAN more so, tend to spread a hole or an extra electron too widely, which makes such ions too stable. An anion counts only if it holds its electron, in ωB97M-V and at its own structure, since the energy of one that doesn't depends on the basis.", "CCSD(T)": "On BHandHLYP's determinant of the same state, in x2c-QZVPPall with diffuse s to f functions (on H, x2c-TZVPPall with diffuse s and p). The empty orbitals are cut to the natural ones with fillings over about 10⁻⁴, and MP2 adds the rest. The valence is correlated, with the outer core of groups 1 to 12 and the filled d shell of groups 13 and 14. It isn't extrapolated to a complete basis.", "shared_terms": "Every method's value includes the same spin–orbit shift, from two-component X2C with Boettger's screening, in a split-valence basis, with 30% exact and 70% non-collinear Slater exchange, whose spin part is scaled where a transition metal's spin would otherwise change. In tests that scaling itself lowered a state by up to 0.14 eV (2% of an ionisation energy), and which states had it isn't recorded. The shift can also miss much of a degenerate level's lowering, which matters most in small radicals of heavy metals. Adiabatic values and thresholds are for 0 K, with the same unscaled zero-point energies. Vertical ones have none. An affinity is positive where the anion lies below the neutral.", "neutrals_whose_search_was_refined_in_PBE0-D3(BJ)_in_dft": ["TaF2", "TaF"]}, "checks_against_measurements": ["On 24 measured vertical ionisation energies of transition metals' compounds (d⁰ and d¹⁰ halides and oxides, metallocenes and two carbonyls), ωB97M-V is off by a mean of 0.22 eV (2.3%), which passes the limit of 5% that was set beforehand, as do its trends. It had no case like this one, so this counts as unchecked.", "On 23 measured adiabatic ionisation energies of transition metals' compounds (small oxides, carbonyls, Cp compounds and three monofluorides), ωB97M-V is off by a mean of 0.22 eV (2.9%), which passes the limit of 5% that was set beforehand, as do its trends. It had no case like this one, so this counts as unchecked.", "On 36 measured adiabatic electron affinities of transition metals' compounds (mostly oxides and carbonyls, with only two halides), ωB97M-V is off by a mean of 0.20 eV (9.8%), which passes the limit of 12% that was set beforehand, as do its trends. It had no case like this one, so this counts as unchecked.", "On 14 measured vertical detachment energies (two thirds of them of metal halides' closed-shell anions), ωB97M-V is off by a mean of 0.13 eV (2.7%), but that is too few to judge. It gave no value for 1 more. Its mean signed error is -2.0%, and its largest is 0.22 eV. Its differences between related molecules are 17% off, and 5 of the 5 that are clearly not zero have the right sign. The other methods' mean errors are PBE0-D3(BJ) 11.1% on 14, r²SCAN-D4 15.0% on 14, B2GP-PLYP-D3(BJ) 5.4% on 14, CCSD(T) 1.2% on 14.", "On 16 measured thresholds of dissociative ionisation (of halomethanes, three hydrides and three carbonyls), ωB97M-V is off by a mean of 0.25 eV (2.1%), which passes the limit of 3% that was set beforehand, as do its trends. It had no case like this one, so this counts as unchecked.", "Vertical affinities and the other thresholds have no check of their own."], "check_of_the_search": "120 of these molecules, of up to 25 atoms, were drawn at random and calculated again from other starts, with twice the search. Of 63 main-group ones, 59 kept their ionisation energies and adiabatic affinity within 0.05 eV (about 0.5% of an ionisation energy), and in 1 a value changed by over 0.2 eV or only one search found the ion. Of 57 with a transition metal, 54 kept their ionisation energies and adiabatic affinity within 0.05 eV (about 0.5% of an ionisation energy), and in none a value changed by over 0.2 eV or only one search found the ion.", "check_in_a_second_code": "Psi4 1.11 repeated ωB97M-V's single points for 56 small molecules drawn at random, from its own first guess and with no search for the electronic state. Of 99 adiabatic ionisation energies and affinities, 88 agree within 0.02 eV (about 0.2% of an ionisation energy, or 1% of an affinity), and 9 differ by over 0.1 eV. In 8 of those Psi4's total energies are the higher, as they would be if it stopped in a higher state. The median difference is 0.3 meV. ", "doubts": ["Some of these results are doubtful; see the notes after them."], "ionisation": {"vertical_ionisation_energy": {"eV": {"ωB97M-V": 8.45, "PBE0-D3(BJ)": 8.6, "r²SCAN-D4": 8.54, "B2GP-PLYP-D3(BJ)": 8.41, "CCSD(T)": 8.46}, "agreement": "They agree on its sign, and span 0.19 eV (2% of ωB97M-V's).", "of_which_eV": {"spin–orbit": -0.19}}, "adiabatic_ionisation_energy": {"eV": {"ωB97M-V": 7.99, "PBE0-D3(BJ)": 8.1, "r²SCAN-D4": 8.02, "B2GP-PLYP-D3(BJ)": 8.04, "CCSD(T)": 8.11}, "agreement": "They agree on its sign, and span 0.12 eV (2% of ωB97M-V's).", "of_which_eV": {"zero-point": 0.02, "spin–orbit": -0.13}}, "the_ion's_relaxation_from_the_neutral's_structure_in_ωB97M-V_eV": -0.54, "the_orbital_that_is_emptied_in_ωB97M-V": {"percent_on": {"Ta 5d": 97}, "rms_radius_Å": 1.3, "without_that_electron_it_is_a": "triplet"}}, "attachment": {"vertical_electron_affinity": {"eV": {"ωB97M-V": 1.51, "PBE0-D3(BJ)": 1.22, "r²SCAN-D4": 1.09, "B2GP-PLYP-D3(BJ)": 1.38, "CCSD(T)": 1.45}, "agreement": "They agree on its sign, and span 0.42 eV (28% of ωB97M-V's).", "of_which_eV": {"spin–orbit": 0.03}}, "adiabatic_electron_affinity": {"eV": {"ωB97M-V": 1.52, "PBE0-D3(BJ)": 1.21, "r²SCAN-D4": 1.07, "B2GP-PLYP-D3(BJ)": 1.39, "CCSD(T)": 1.46}, "agreement": "They agree on its sign, and span 0.45 eV (30% of ωB97M-V's).", "of_which_eV": {"zero-point": 0.0, "spin–orbit": 0.02}}, "anion's_vertical_detachment_energy": {"eV": {"ωB97M-V": 1.57, "PBE0-D3(BJ)": 1.28, "r²SCAN-D4": 1.14, "B2GP-PLYP-D3(BJ)": 1.44, "CCSD(T)": 1.51}, "agreement": "They agree on its sign, and span 0.43 eV (27% of ωB97M-V's).", "of_which_eV": {"spin–orbit": 0.03}}, "the_ion's_relaxation_from_the_neutral's_structure_in_ωB97M-V_eV": -0.01, "the_extra_electron's_orbital_in_the_relaxed_anion_in_ωB97M-V": {"percent_on": {"Ta 6s": 76, "Ta 5d": 20, "beyond the free atoms' filled and partly filled shells": 4}, "rms_radius_Å": 2.2, "without_that_electron_it_is_a": "quartet"}}, "breaking": {"a_threshold_is": "The least energy that an electron has to bring, for two parts at rest in their lowest forms. An ion can appear later than that, since no barrier or rate of breaking is calculated, and attachment happens only at the molecule's resonances, which aren't calculated either. A negative threshold means that the step gives out energy. To break a bond into neutrals or an ion pair, an electron usually has to excite the molecule first, which can take several eV more than the energy given. Only the breaks that are listed were calculated, and another, such as one within a ligand or the loss of H2 or HX, may need less.", "breaks": [{"parts": [{"species": "TaF", "name": "tantalum monofluoride", "spins": {"TaF": "triplet", "TaF⁺": "quartet", "TaF⁻": "quartet"}, "in_ωB97M-V_eV": {"adiabatic ionisation energy": 7.74, "adiabatic electron affinity": 0.55}}, {"species": "F", "name": "fluorine atom", "spins": {"F": "doublet", "F⁺": "triplet", "F⁻": "singlet"}, "in_ωB97M-V_eV": {"adiabatic ionisation energy": 17.43, "adiabatic electron affinity": 3.34}}], "thresholds": [{"bond dissociation energy at 0 K": "TaF2 → TaF + F", "eV": {"ωB97M-V": 6.38, "PBE0-D3(BJ)": 6.65, "r²SCAN-D4": 6.96, "B2GP-PLYP-D3(BJ)": 6.61, "CCSD(T)": 6.45}, "agreement": "They agree on its sign, and span 0.58 eV (9% of ωB97M-V's).", "of_which_eV": {"zero-point": -0.04, "spin–orbit": -0.23}}, {"dissociative ionisation": "e⁻ + TaF2 → TaF⁺ + F + 2 e⁻", "eV": {"ωB97M-V": 14.12, "PBE0-D3(BJ)": 14.1, "r²SCAN-D4": 14.29, "B2GP-PLYP-D3(BJ)": 14.18, "CCSD(T)": 14.17}, "agreement": "They agree on its sign, and span 0.19 eV (1% of ωB97M-V's).", "of_which_eV": {"zero-point": -0.04, "spin–orbit": -0.05}, "dissociation_energy_of_TaF2⁺_into_these_in_ωB97M-V_eV": 6.13}, {"dissociative ionisation": "e⁻ + TaF2 → TaF + F⁺ + 2 e⁻", "eV": {"ωB97M-V": 23.81, "PBE0-D3(BJ)": 24.08, "r²SCAN-D4": 24.49, "B2GP-PLYP-D3(BJ)": 23.97, "CCSD(T)": 23.78}, "agreement": "They agree on its sign, and span 0.71 eV (3% of ωB97M-V's).", "of_which_eV": {"zero-point": -0.04, "spin–orbit": -0.23}, "dissociation_energy_of_TaF2⁺_into_these_in_ωB97M-V_eV": 15.82}, {"dissociative attachment": "e⁻ + TaF2 → TaF⁻ + F", "eV": {"ωB97M-V": 5.83, "PBE0-D3(BJ)": 5.95, "r²SCAN-D4": 6.18, "B2GP-PLYP-D3(BJ)": 6.06, "CCSD(T)": 5.88}, "agreement": "They agree on its sign, and span 0.35 eV (6% of ωB97M-V's).", "of_which_eV": {"zero-point": -0.05, "spin–orbit": -0.09}, "dissociation_energy_of_TaF2⁻_into_these_in_ωB97M-V_eV": 7.35}, {"dissociative attachment": "e⁻ + TaF2 → TaF + F⁻", "eV": {"ωB97M-V": 3.04, "PBE0-D3(BJ)": 3.43, "r²SCAN-D4": 3.68, "B2GP-PLYP-D3(BJ)": 3.25, "CCSD(T)": 3.11}, "agreement": "They agree on its sign, and span 0.64 eV (21% of ωB97M-V's).", "of_which_eV": {"zero-point": -0.04, "spin–orbit": -0.23}, "dissociation_energy_of_TaF2⁻_into_these_in_ωB97M-V_eV": 4.56}, {"ion pair": "e⁻ + TaF2 → TaF⁺ + F⁻ + e⁻", "eV": {"ωB97M-V": 10.79, "PBE0-D3(BJ)": 10.88, "r²SCAN-D4": 11.0, "B2GP-PLYP-D3(BJ)": 10.83, "CCSD(T)": 10.83}, "agreement": "They agree on its sign, and span 0.21 eV (2% of ωB97M-V's).", "of_which_eV": {"zero-point": -0.04, "spin–orbit": -0.04}}]}], "notes": ["In ωB97M-V the lowest dissociative ionisation here is e⁻ + TaF2 → TaF⁺ + F + 2 e⁻, at 14.12 eV. It's the lowest in the other methods too.", "In ωB97M-V the lowest dissociative attachment here is e⁻ + TaF2 → TaF + F⁻, at 3.04 eV. It's the lowest in the other methods too."]}, "structures": [{"species": "TaF2", "spin": "quartet", "⟨S²⟩_in_ωB97M-V": 3.75, "spins_relaxed": ["doublet", "quartet"], "electronic_energies_of_other_low_spins_over_this_one_eV": {"doublet": {"ωB97M-V": -0.05, "PBE0-D3(BJ)": 0.23, "r²SCAN-D4": 0.12, "B2GP-PLYP-D3(BJ)": 0.11, "note": "This is a mixture of spins (⟨S²⟩ is 1.08 in ωB97M-V), so the pure doublet's gap may differ much."}}, "in_ωB97X-D3(BJ)": {"parts": [{"part": "Ta", "count": 1, "Hirshfeld_charge_e": 0.52, "Hirshfeld_spin": 2.98}, {"part": "F", "count": 2, "distances_Å": {"Ta–F": 1.89}, "Hirshfeld_charge_e": -0.26, "Hirshfeld_spin": 0.01}], "angles_degrees": {"F–Ta–F": [180]}, "zero_point_energy_eV": 0.087, "harmonic_wavenumbers_cm⁻¹": "45 47 642 667", "atoms_Å": "Ta 0.000 0.000 0.000; F 1.770 -0.153 0.644; F -1.769 0.159 -0.647"}}, {"species": "TaF2⁺", "spin": "triplet", "⟨S²⟩_in_ωB97M-V": 2.0, "spins_relaxed": ["singlet", "triplet", "quintet"], "electronic_energies_of_other_low_spins_over_this_one_eV": {"singlet": {"ωB97M-V": 0.17, "PBE0-D3(BJ)": 0.23, "r²SCAN-D4": 0.18, "B2GP-PLYP-D3(BJ)": 0.21, "note": "This is a mixture of spins (⟨S²⟩ is 0.94 in ωB97M-V), so the pure singlet's gap may differ much. It's probably about twice as large."}}, "starts_relaxed": {"by the learned potential": 48, "by DFT": 13}, "in_ωB97X-D3(BJ)": {"parts": [{"part": "Ta", "count": 1, "Hirshfeld_charge_e": 1.24, "Hirshfeld_spin": 1.95}, {"part": "F", "count": 2, "distances_Å": {"Ta–F": 1.809}, "Hirshfeld_charge_e": -0.12, "Hirshfeld_spin": 0.02}], "angles_degrees": {"F–Ta–F": [125]}, "zero_point_energy_eV": 0.105, "harmonic_wavenumbers_cm⁻¹": "151 759 779", "atoms_Å": "Ta 0.000 0.000 0.000; F 1.767 -0.312 -0.234; F -1.237 -0.032 -1.320"}}, {"species": "TaF2⁻", "spin": "triplet", "⟨S²⟩_in_ωB97M-V": 2.02, "spins_relaxed": ["singlet", "triplet", "quintet"], "electronic_energies_of_other_low_spins_over_this_one_eV": {"singlet": {"ωB97M-V": 0.32, "PBE0-D3(BJ)": 0.21, "r²SCAN-D4": -0.1, "B2GP-PLYP-D3(BJ)": 0.21, "note": "This is a mixture of spins (⟨S²⟩ is 1.00 in ωB97M-V), so the pure singlet's gap may differ much. It's probably about twice as large."}}, "starts_relaxed": {"by the learned potential": 36, "by DFT": 13}, "in_ωB97X-D3(BJ)": {"parts": [{"part": "Ta", "count": 1, "Hirshfeld_charge_e": -0.35, "Hirshfeld_spin": 2.0}, {"part": "F", "count": 2, "distances_Å": {"Ta–F": 1.924}, "Hirshfeld_charge_e": -0.33, "Hirshfeld_spin": 0.0}], "angles_degrees": {"F–Ta–F": [180]}, "zero_point_energy_eV": 0.084, "harmonic_wavenumbers_cm⁻¹": "90 91 572 602", "atoms_Å": "Ta 0.000 0.000 0.000; F 1.791 -0.145 0.686; F -1.791 0.145 -0.686"}}], "notes_on_the_results": {"doubts": ["The methods disagree on the spin of TaF2: the doublet is lower in ωB97M-V, by up to 0.05 eV. The relaxed TaF2 is taken as the quartet in every method.", "The methods disagree on the spin of TaF2⁻: the singlet is lower in r²SCAN-D4, by up to 0.10 eV. The relaxed TaF2⁻ is taken as the triplet in every method.", "In the reference determinant of CCSD(T), TaF is a mixture of spins (⟨S²⟩ is 2.16, against 2.00 for a pure triplet), which makes CCSD(T) and B2GP-PLYP-D3(BJ) less sure."]}, "run_times": ["ωB97X-D3(BJ) relaxations of a neutral species, with its vibrations, and its single points in four functionals and with spin–orbit coupling, and its ions at that structure, its Hartree–Fock orbitals and its dipole in small fields, in PySCF, 3 runs (1 to 3 atoms): 14 to 427 s each on 4 vCPUs (AMD EPYC).", "CCSD(T) in a quadruple-zeta basis, in PySCF, 6 runs (3 atoms): 85 to 222 s each on 8 vCPUs (AMD EPYC, Intel Xeon).", "search over the ions' shapes, conformers and spins, with the learned potential OrbMol-v2 (3 atoms): 21 s on 4 vCPUs (AMD EPYC).", "ωB97X-D3(BJ) relaxations of a cation, with its vibrations, and its single points in four functionals and with spin–orbit coupling, in PySCF, 3 runs (1 to 3 atoms): 10 to 380 s each on 4 vCPUs (AMD EPYC).", "ωB97X-D3(BJ) relaxations of an anion, with its vibrations, and its single points in four functionals and with spin–orbit coupling, in PySCF, 3 runs (1 to 3 atoms): 13 to 377 s each on 4 vCPUs (AMD EPYC).", "CCSD(T) in a quadruple-zeta basis, in PySCF, 6 runs (1 to 2 atoms): 7 to 282 s each on 4 vCPUs (AMD EPYC)."]}